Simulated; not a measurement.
{"formula": "TaVGe", "space_group": "Pnma", "property": "optical response and colour of a metal", "method": {"name": "r²SCAN", "program": "dft", "known_error": "In our tests on 21 metals, its reflectance near 633 nm missed the measured one by 4 percentage points in the median, but by 19 to 28 in copper, TiN and AuAl₂, and in an earlier test by 38 in VN."}, "notes": ["The spectrum is that of independent particles, without local fields or spin–orbit coupling. The free electrons' damping isn't calculated, but taken as 0.1 eV. The transitions between bands are smeared by 0.1 eV, and their lifetimes, which would smooth peaks and dips, are left out.", "A reflectance is a flat surface's at normal incidence, and the colour is that of its mirror reflection in daylight. They and ε are means over polarisations. The film is free-standing and has that mean ε, and the sunlight is AM1.5G. The sphere is far smaller than the wavelength, and a value for a range is a mean over photon energy.", "The lowest plasmon is taken as the first energy at which ε₁ rises through zero with an ε₂ under 2, or under 5 if that zero is sharp. The strongest peak of energy loss can lie far higher. Over 8 eV ε₁ often grazes zero, so the plasmon can be many eV wide, and another zero could have counted. Its energy hasn't been tested against measurement."], "values": {"unscreened_plasma_energy_of_free_electrons_eV": 2.95, "least_unscreened_plasma_energy_over_polarisations_eV": 2.49, "polarisation_of_plasmon_and_onset": "along c", "lowest_plasmon_eV": 20.82, "interband_onset_eV": null, "reflectance_percent": {"450 nm": 49, "550 nm": 49, "633 nm": 52, "650 nm": 53}, "permittivity_at_633_nm": {"ε1": 1.8, "ε2": 20}, "interband_ε2": {"0.5 eV": 74, "0.75 eV": 52, "1 eV": 38, "1.25 eV": 32, "1.5 eV": 29, "2 eV": 20, "3 eV": 18, "5 eV": 9.3}, "colour_CIELAB": {"L*": 76, "a*": 3, "b*": 0, "C*": 3}, "sunlight_absorbed_by_an_opaque_piece_percent": 43, "daylight_through_a_10_nm_film_percent": 24, "width_of_hyperbolic_range_eV": 0.0, "absorption_of_a_small_sphere_in_water_um2_per_um3": {"400 to 700 nm": 12, "700 to 1350 nm": 4.6}, "mean_interband_ε2_from_800_to_2500_nm": 42}, "structure": {"cell": {"a": 6.595, "b": 3.44, "c": 8.003}, "sites": [["Ta", "4c", 0.0507, 0.25, 0.1666], ["V", "4c", 0.1296, 0.25, 0.5604], ["Ge", "4c", 0.2508, 0.25, 0.8615]], "relaxed_in": "r²SCAN", "starting_structure": "a guess, made by putting other elements into another crystal's structure, and relaxing or resizing it with learned potentials"}, "ground_state": {"method": "r²SCAN", "program": "dft", "energy_above_hull_meV_per_atom": 0, "magnetic_order": "none"}, "notes_on_the_results": {"notes": ["The free electrons' plasma energy is 2.95 eV (3.1 along a, 2.5 along b and 3.2 along c). The plasmon is given for light polarised along c, where the crystal conducts best. That polarisation's ε₁ first rises through zero at 0.60 eV, but with an ε₂ of 63 that is too damped to count as a plasmon. The lowest zero that is sharp, or has little loss, is the plasmon at 20.82 eV.", "Up to 8 eV, the mean ε₂ of the transitions between bands has a local peak of 11 at 6.9 eV. For light polarised along c, the ε₂ of the transitions between bands is already over 1 at 0.3 eV, the lowest energy that is looked at, so no onset is given. A clear window, in which it stays under 1 just above the plasmon, is looked for only where the plasmon lies under 5 eV.", "At 633 nm, by axis, ε is −0.29 + 19i along a, 2.5 + 20i along b and 3.3 + 22i along c.", "The absorption of a small sphere of it in water has no strong, clear peak between 0.5 and 5 eV, but rises to 49 μm² per μm³ by 5 eV. The sphere's plasmon needs ε₁ near −3.5 and a small ε₂.", "From 0.53 eV to 1.99 eV, ε₁ is negative for one polarisation and positive for another, and that is the widest of several such stretches. But to count as hyperbolic it has to be larger in size than ε₂ in both, and no such range is 0.05 eV wide. Within that stretch it comes nearest at 0.98 eV, where ε is −13 + 42i along a, 11 + 37i along b and 0.92 + 41i along c."]}, "run_times": {"this_property": ["r²SCAN single point with independent-particle optics (12 atoms, 320 k-points, 160-point k-mesh for the optics, 178 bands, k·p interpolation between the k-points): 2.0 min on 4 vCPUs (AMD EPYC)."]}}